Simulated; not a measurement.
{"step": "CH2CHC* → CHCHC* + H*", "face": "Pt(111)", "about": "Part of a network of reactions for the thermal atomic layer deposition of Pt on itself. The slab was cut from the crystal at rev-vdW-DF2's lattice (a = 3.954 Å), and is 6.8 Å thick, with its lowest 50% of atoms held. In rev-vdW-DF2's tests of this slab with Cl, CO and an adatom, a finer k-mesh than the energies' moved an energy of adsorption by up to 0.02 eV (1.5%), a wider cell (where the site was the same) by 0.03 eV (1.7%), and more held layers by 0.04 eV (2.7%), where the percentages are of those energies' mean size.", "method": "Plane-wave PAW DFT in our DFT code. rev-vdW-DF2 made the structures and vibrations, from starts that learned potentials proposed, and r²SCAN+rVV10, optB88-vdW and RPBE are single points on those structures. optB88-vdW is close kin to rev-vdW-DF2, so their agreement shows little, and RPBE has no dispersion, so it binds large fragments too weakly. A star marks what is adsorbed. Each fragment is alone in its cell on a clean face, where a film that grows is crowded and rough. Energies are electronic, with no zero-point energy unless they say so. The slab is Pt76, with its lowest 38 atoms held, in a cell of 1.29 nm² by 22.5 Å, with a dipole correction. Its k-mesh is 2×2 shifted for structures and 3×3 shifted for energies, which are extrapolated from a Gaussian smearing of 0.2 eV. Each energy had a search for lower electronic states. rev-vdW-DF2's also tested for a magnet, and the other methods have spin only where it found one. Wavenumbers are with the slab held still, so by the reduced mass the stretch of a bond to one of its atoms is too low, by up to about half where that atom is much the lighter. Reactants and products are each at their lowest found, and apart, from runs that aren't among those timed here. Atoms count as bonded within 1.22 times the sum of their covalent radii plus 0.1 Å, and hollows of different stacking aren't told apart.", "search": "The learned potential PET-MAD began 18 scans and 40 guesses with the bonds half made, and refined the lowest, which it also tried at 24 other places. Another learned potential climbed from 32 copies of the lowest tops. DFT tried 3 of the lowest paths, and a lower one may exist. Moves between sites and conformers are taken to be faster than the step. One calculator jumped between all these structures, which is the likely cause of any warning on its trajectory's energy.", "known_errors": ["Against 15 barriers of small molecules on Ru, Rh, Ir and NiAl, derived from measurements (three are those of functionals that match molecular beams, one of them RPBE), the mean absolute error was 0.41 eV (46% of the mean size) in rev-vdW-DF2, 0.50 (55%) in r²SCAN+rVV10, 0.35 (39%) in optB88-vdW and 0.16 (18%) in RPBE. On average rev-vdW-DF2 put the 7 from the gas 0.56 eV (77%) too low, the 5 splittings on the surface 0.29 eV (31%) too low and the 3 recombinations 0.28 eV (22%) too high. In rev-vdW-DF2, 29 differences between them of over 0.2 eV (0.87 on average) were 58% off, and 86% had the right sign. So rev-vdW-DF2 missed our pass mark (0.2 eV and 25%, with differences under 50% off and 85% right in sign). RPBE met it. Trends between faces are barely tested. No measured case had a halogen, a precursor or a large ligand, or was on Mo or a silicide.", "A random 162 steps were searched again on PET-MAD alone, about three times as hard and from another seed. In rev-vdW-DF2 its top was over 0.1 eV lower (about 14% of a typical barrier) in 24, and that much higher in 11. Only 10 of the lower ones were converged saddles that lead to the products, and those were at most 0.5 eV lower.", "As a test of the program alone, VASP made r²SCAN+rVV10 single points on the same structures for 1099 steps of smaller fragments without spin. Its barriers differed from our DFT code's by a mean 0.004 eV (0.6% of their mean size), and by at most 0.03."], "outcome": "The top is a saddle that was converged on DFT's forces, with a negative curvature along its mode. DFT relaxations from its two sides gave the structures before and after it. Those could stop at 0.05 eV/Å, so either may be a shelf and no true minimum.", "top_above_the_reactants_eV": {"rev-vdW-DF2": 1.07, "r²SCAN+rVV10": 1.0, "optB88-vdW": 1.19, "RPBE": 1.21, "range": "0.21 eV, 19% of their mean size (0.19 eV without RPBE)"}, "reaction_energy_eV": {"rev-vdW-DF2": 0.37, "r²SCAN+rVV10": 0.23, "optB88-vdW": 0.5, "RPBE": 0.52, "range": "0.29 eV, 72% of their mean size (0.27 eV without RPBE)", "signs": "agree"}, "rates": {"about": "By transition-state theory, at kT/h over the highest in free energy of the top and the two sides, with no tunnelling, diffusion or count of equivalent paths. Where two fragments meet, a constant is per site, and is to be multiplied by both coverages. The adsorbate's atoms vibrate harmonically on a rigid slab, with imaginary modes and those under 50 cm⁻¹ raised to that, which understates the entropy of what is loosely bound.", "°C": [200, 300, 400], "forward": {"rev-vdW-DF2_zero_point_change_to_the_top_eV": -0.14, "rev-vdW-DF2_prefactor_over_the_top_at_300_°C_per_s": "1.1e+13", "log10_rate_constant_per_s": {"rev-vdW-DF2": [3.1, 4.9, 6.2], "r²SCAN+rVV10": [3.8, 5.5, 6.7], "optB88-vdW": [1.8, 3.8, 5.3], "RPBE": [1.6, 3.6, 5.1], "range": [2.2, 1.9, 1.6], "range_without_RPBE": [2.0, 1.7, 1.4]}}, "backward": {"rev-vdW-DF2_zero_point_change_to_the_top_eV": 0.02, "rev-vdW-DF2_prefactor_over_the_top_at_300_°C_per_s": "8.9e+12", "log10_rate_constant_per_s": {"rev-vdW-DF2": [5.3, 6.7, 7.6], "r²SCAN+rVV10": [4.5, 6.0, 7.1], "optB88-vdW": [5.3, 6.7, 7.6], "RPBE": [5.3, 6.7, 7.6], "range": [0.8, 0.7, 0.5], "range_without_RPBE": [0.8, 0.7, 0.5]}}}, "in_rev-vdW-DF2": {"apart": {"CH2CHC*": "C to 3 Pt; C to 1 Pt (×2)", "CHCHC*": "C to 3 Pt; C to 1 Pt; C to 2 Pt", "H*": "H to 3 Pt"}, "along_the_path": {"before": {"eV_against_the_top_on_the_structures_mesh": -1.06, "parting_C4–H5_Å": 1.1, "bonded": "C to 3 Pt; C to 1 Pt (×2)"}, "top": {"eV_against_the_top_on_the_structures_mesh": 0.0, "parting_C4–H5_Å": 1.54, "bonded": "C to 3 Pt; C to 1 Pt; C to 2 Pt; H to 1 Pt"}, "after": {"eV_against_the_top_on_the_structures_mesh": -0.57, "parting_C4–H5_Å": 2.87, "bonded": "C to 3 Pt; C to 1 Pt; C to 2 Pt; H to 2 Pt"}}, "at_the_top": {"bonds_to_the_slab_Å": {"C1–Pt(s)": [1.96, 1.97, 2.19], "C2–Pt(s)": [2.19], "C4–Pt(s)": [2.1, 2.25], "H5–Pt(s)": [1.64]}, "own_bonds_Å": {"C1–C2": 1.43, "C2–H3": 1.09, "C2–C4": 1.44, "C4–H6": 1.09}, "bader_charge_e": -0.14, "bader_charges_e": {"C1": -0.23, "C2": -0.02, "H3": 0.09, "C4": -0.15, "H5": 0.08, "H6": 0.09}, "work_function_eV": {"clean": 5.95, "with_it": 5.3}, "d_band_centre_of_the_bonded_atoms_when_clean_eV": -2.18, "largest_move_of_a_slab_atom_Å": 0.24, "wavenumbers_cm-1": "826i 231 262 372 391 449 475 549 709 830 927 1050 1136 1203 1311 1894 3047 3061", "structure_Å": "C1 0.00 0.00 1.09; C2 -0.43 0.99 2.03; H3 -1.11 0.76 2.86; C4 -0.08 2.36 1.74; H5 1.42 2.69 1.80; H6 -0.51 3.12 2.38; Pt(s) 1.63 0.13 0.02; Pt(s) -0.78 -1.55 0.18; Pt(s) -1.27 1.46 0.06; Pt(s) 1.22 2.96 0.20"}}, "run_times": ["a search for a fragment's poses with the learned potential PET-MAD (82 atoms): 466 s on 16 vCPUs (AMD EPYC).", "a search for a step's saddles with the learned potential PET-MAD (82 atoms): 1,232 s on 16 vCPUs (Intel Xeon).", "rev-vdW-DF2 search for a saddle and its ends in our DFT code, with the learned potential PET-MAD choosing the steps (82 atoms): 756 s on 16 vCPUs (AMD EPYC).", "rev-vdW-DF2 relaxation of a slab in our DFT code (76 atoms): 85 s on 16 vCPUs (Intel Xeon).", "rev-vdW-DF2 single point on a slab in our DFT code, with a search for lower electronic states, 3 runs (76 to 82 atoms): 46 to 586 s each on 16 vCPUs (AMD EPYC, Intel Xeon).", "r²SCAN+rVV10 single point on a slab in our DFT code, with a search for lower electronic states, 2 runs (76 to 82 atoms): 208 to 294 s each on 16 vCPUs (AMD EPYC).", "optB88-vdW single point on a slab in our DFT code, with a search for lower electronic states, 2 runs (76 to 82 atoms): 66 to 71 s each on 16 vCPUs (AMD EPYC).", "RPBE single point on a slab in our DFT code, with a search for lower electronic states, 2 runs (76 to 82 atoms): 78 to 93 s each on 16 vCPUs (AMD EPYC).", "searches for saddles and their ends with a learned potential, and not DFT (82 atoms): 13 s on one shared H100.", "rev-vdW-DF2 force constants of an adsorbate by finite differences in our DFT code (82 atoms): 1,093 s on 16 vCPUs (AMD EPYC)."]}